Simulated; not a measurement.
{"formula": "Hf2Au2Zn15", "space_group": "R-3m", "property": "orbital make-up of the electronic states", "method": {"name": "r²SCAN, with Löwdin's projections of the states", "program": "our DFT code", "known_error": "In our tests on 61 crystals, our DFT code and VASP agreed within 0.05 eV on a centre and 1 point on a share nine times in ten, but another choice of orbitals often changes a share by 10 to 60% of itself, and typically moves a centre by 0.1 eV, or by 0.3 for an early metal's d and 0.7 for a metal's p."}, "notes": ["Our DFT code projects the states on free atoms' orbitals, made orthogonal by Löwdin's method, and our own script averages over energy, so counts and shares are approximate.", "A shell's centre is the mean energy of the middle 80% of its filled states, over all its element's atoms, and its marks are the means around their 10% and 90% points. Its count includes its share of the bonds, so a formally empty shell has one too.", "In our tests against measurement (in arXiv:1505.05245 and arXiv:2007.11150), r²SCAN put the d states of Zn and Cd 1.6 to 3.2 eV too high.", "Energies are from the Fermi level, and states are counted down to −12 eV, or −17 for Hf 5d and Zn 3d. A shell may have gaps between its marks, so its centre is a mean and needn't be a level. Weight in a distant band can pull a mark far out, and the centre too.", "Densities of states are of both spins, and are converged to about 5%, except beside narrow peaks and in dips. Those at the Fermi level are averaged over about 0.1 eV, so beside a steep edge they take in its tail.", "These states are calculated without spin–orbit coupling, which would split Au 5d and Hf 5d."], "caution": "Some of these results are doubtful; see the notes after them.", "structure": {"cell": {"a": 8.759, "c": 12.829}, "sites": [["Hf", "6c", 0, 0, 0.342], ["Au", "6c", 0, 0, 0.1126], ["Zn", "9d", 0.5, 0, 0.5], ["Zn", "18f", 0.3033, 0, 0], ["Zn", "18h", 0.1591, 0.8409, 0.485]], "relaxed_in": "r²SCAN", "starting_structure": "a calculated one from the Alexandria database"}, "values": {"filled_shells": {"Hf 5d": {"electrons_per_atom": 3.8, "centre_eV": -2.14, "lower_mark_eV": -6.6, "upper_mark_eV": -0.4}, "Au 5d": {"electrons_per_atom": 9.7, "centre_eV": -5.2, "lower_mark_eV": -7.1, "upper_mark_eV": -3.7}, "Zn 3d": {"electrons_per_atom": 10.0, "centre_eV": -7.91, "lower_mark_eV": -8.7, "upper_mark_eV": -7.2}}, "states_at_the_fermi_level_per_eV_per_atom": 0.23, "mean_states_per_eV_per_atom_in_ranges_from_the_fermi_level": {"−1.5 to 0 eV": 0.33, "−0.3 to 0 eV": 0.27, "0 to 0.3 eV": 0.21, "0 to 1.5 eV": 0.25}, "shares_at_the_fermi_level_percent": {"Hf 5d": 40, "Au 5d": 2, "Zn 3d": 2, "the rest": 56}, "states_at_the_fermi_level_per_eV_per_atom_of_its_element": {"Hf 5d": 0.89, "Au 5d": 0.05, "Zn 3d": 0.006}}, "ground_state": {"method": "r²SCAN", "program": "our DFT code", "energy_above_hull_meV_per_atom": 22, "magnetic_order": "none"}, "notes_on_the_results": {"notes": ["Within 1.5 eV of the Fermi level the density of states, per eV and atom and averaged over about 0.1 eV, is highest (0.39) at −0.50 eV. Within 1.5 eV of the Fermi level it is lowest (0.20) at +0.15 eV.", "The rest of the states lies in shells that aren't named, such as most elements' outer s, or in no orbital, as between the atoms. At the Fermi level it is so large that the named shells are a poor description. Most metals' empty p shells aren't projected on, so their neighbours' counts and shares take in part of that weight."]}, "run_times": {"this_property": ["Our DFT code, r²SCAN single point with density of states (19 atoms, 6×6×6 k-mesh, 10×10×10 k-mesh for the density of states): 85 s on 16 vCPUs (Intel Xeon)."]}}